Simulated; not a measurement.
{"formula": "Sm2O2(CN2)", "space_group": "P-3m1", "property": "point defect", "of": {"defect": "interstitial Sm"}, "method": {"name": "HSE06 supercell at one k-point, with the atoms held where r²SCAN left them after a search in PBEsol, and corrected for its size, with the 4f electrons of Sm held in the core, as many as Sm³⁺ has", "program": "VASP 6.6.1, with our DFT code for the band gap and the permittivities, and pydefect 0.10.1 for the correction", "known_error": "This sort of defect wasn't checked systematically, but donors' levels deeper than 0.1 eV were 0.3 eV from measured ones on average, and anion vacancies' 0.5 eV; any level at which the 4f shell of Sm gains or loses an electron is missing, and so is any charge that needs one."}, "notes": ["Charges from +3 to −3 were calculated, in a supercell of 63 atoms whose images lie 10.6 Å apart. There, at one mean-value k-point, away from Γ, VASP relaxed 20 defect structures with PBEsol, and then, with r²SCAN, the best at each charge that the defect held. A relaxation stops, often at its first step in the second functional, once it is predicted to gain under 4 meV more in the first or 8 meV in the second, and that gain is counted. One that runs out of steps may have up to 50 meV left. The size correction (after Kumagai and Oba) uses a static permittivity of 10.5 to 12.1 by axis.", "Each charge's spin was chosen at a k-point that splits degenerate levels, and in PBEsol unless another came close there, so a higher one may be the true one. Only its likeliest places were calculated, so a lower one may have been missed. Only the nearest neighbours are listed, so longer bonds may be left out.", "The remaining notes are on the crystal's structure and ground state.", "Sm is calculated as trivalent, with its 4f electrons held in the core, so their moment and levels are left out. Its PAW file is pslibrary's, regenerated with an added f projector that was set by agreement with VASP.", "Sm's empty 4f level may really lie below the conduction band, and narrow the gap.", "The gap in r²SCAN is usually too narrow, unless a real 4f level lies inside it."], "caution": "Some of these results are doubtful; see the notes after them.", "values": {"host_band_gap_eV": 5.05, "stable_charges": [3, 2, 1, 0, -1, -3], "further_charges_may_be_stable": true, "transition_levels": [{"charges": "+3/+2", "above_valence_band_eV": 2.75, "below_conduction_band_eV": 2.3}, {"charges": "+2/+1", "above_valence_band_eV": 2.91, "below_conduction_band_eV": 2.14}, {"charges": "+1/0", "above_valence_band_eV": 3.84, "below_conduction_band_eV": 1.21}, {"charges": "0/-1", "above_valence_band_eV": 4.16, "below_conduction_band_eV": 0.89}, {"charges": "-1/-3", "above_valence_band_eV": 4.51, "below_conduction_band_eV": 0.54}]}, "structure": {"cell": {"a": 3.828, "c": 8.269}, "sites": [["Sm", "2d", "1/3", "2/3", 0.3207], ["C", "1a", 0, 0, 0], ["O", "2d", "1/3", "2/3", 0.6031], ["N", "2c", 0, 0, 0.1485]], "relaxed_in": "r²SCAN", "starting_structure": "a calculated one from the Materials Project"}, "ground_state": {"method": "r²SCAN", "program": "our DFT code", "energy_above_hull_meV_per_atom": 0, "magnetic_order_without_4f_moments": "none"}, "notes_on_the_results": {"notes": ["VASP then ran HSE06 on seven of the defect's structures and on the perfect cell, with the atoms held. Those are the states that were stable in r²SCAN or might become so, and the hybrid hasn't tested any other charge. The valence-band top is the perfect cell's highest level, moved by r²SCAN's step from its k-point to the true top, and the gap of 5.0 eV is HSE06's by our DFT code. The 4f electrons of Sm are held in the core, so any band edge, level or trapping that they would bring is left out.", "As the Fermi level rises through the gap, the defect's charge goes from +3 to +2, then +1, then 0, then −1, then −3. (+3/+2) lies 2.75 eV above the valence-band top and 2.30 eV below the conduction-band bottom. (+2/+1) lies 2.91 eV above the valence-band top and 2.14 eV below the conduction-band bottom. (+1/0) lies 3.84 eV above the valence-band top and 1.21 eV below the conduction-band bottom. (0/−1) lies 4.16 eV above the valence-band top and 0.89 eV below the conduction-band bottom. (−1/−3) lies 4.51 eV above the valence-band top and 0.54 eV below the conduction-band bottom. It takes more than one electron at once, but there the charge −2 lies 0.08 eV higher, so near that a negative U isn't shown.", "Counting from the valence-band top, the study from r²SCAN's energies, in the same gap, has (+3/+2) at 2.72 eV; (+2/+1) at 2.73 eV; (+1/0) at 3.67 eV; (0/−1) at 4.20 eV; (−1/−3) at 4.42 eV.", "At a charge of +3, it has 1 O at 2.26 Å, 6 N at 2.46 to 2.73 Å and 3 C at 2.47 Å. At a charge of +2, with one unpaired electron and 57% of the atoms' spin on one Sm, it has 3 C at 2.42 Å, 6 N at 2.49 to 2.59 Å and 1 Sm at 3.11 Å. At a charge of +1, it has 5 N at 2.21 to 2.69 Å and 3 C at 2.47 to 2.50 Å. At a charge of 0, with one unpaired electron and 71% of the atoms' spin on one C and two N, it has 6 N at 2.27 to 2.72 Å and 3 C at 2.51 to 2.59 Å. At a charge of −1, it has 5 N at 2.24 to 2.71 Å and 3 C at 2.38 to 2.55 Å, and 2 C atoms have moved 0.7 to 0.9 Å off their sites.", "At a charge of −1, HSE06 leaves a force of 0.9 eV/Å, net of any in the perfect cell, on an atom, so that state might gain up to some tenths of an eV by relaxing.", "The charge +2 is stable by only 0.08 eV, which is within this method's error, so it may not be stable at all. HSE06 often makes so wide a gap too narrow, by a few tenths of an eV or, in the widest, by over 2 eV, so levels may lie further from one edge or both than is given, and one just inside the true gap may be missed."]}, "run_times": {"this_property": ["Our DFT code, r²SCAN single point (7 atoms, 108 k-points): 4 s on 4 vCPUs (Intel Xeon).", "Our DFT code, HSE06 single point with band energies (7 atoms, 75 k-points, bands at 2 k-points): 15 s on 16 vCPUs (Intel Xeon).", "Our DFT code, r²SCAN single point with band energies (7 atoms, 243 k-points, bands at 4 k-points): 6 s on 4 vCPUs (Intel Xeon).", "Our DFT code, r²SCAN DFPT Γ-point phonons, permittivity and Born charges with their ground state (7 atoms, 108 k-points, 144-point k-mesh for the field's response in a reduced basis, 400-point k-mesh for the sum of the electric susceptibility): 2.1 min on 4 vCPUs (AMD EPYC).", "pydefect, finite-size charge corrections, 32 runs: 2 to 3 s each on 4 vCPUs, summing to 71 s.", "Its runs, timed or not, include those on the perfect crystal, and the semilocal search for the defect's structures."]}}